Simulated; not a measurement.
{"formula": "Pd2TaGa", "space_group": "P4/mmm", "property": "plasma frequency and Fermi velocity", "method": {"name": "r²SCAN", "program": "The DFT code and BoltzTraP2 26.3.1", "known_error": "In our tests on 28 metals, its plasma frequencies missed the measured ones by 13% in the median and were mostly too high, most of all in the magnets Fe and FeSn, at 1.7 and 2.6 times the measured."}, "notes": ["BoltzTraP2 interpolated the bands from 1956 irreducible k-points. The sums over the Fermi surface are at 300 K, without spin–orbit coupling. The plasma frequency is Drude's, unscreened. All electrons are taken to have one mean free path λ, which isn't calculated. Correlations that make electrons heavier are left out."], "structure": {"cell": {"a": 2.883, "c": 7.318}, "sites": [["Pd", "2g", 0, 0, 0.2719], ["Ta", "1c", 0.5, 0.5, 0], ["Ga", "1d", 0.5, 0.5, 0.5]], "relaxed_in": "r²SCAN", "starting_structure": "a calculated one from the Alexandria database"}, "values": {"plasma_frequency_eV": 6.09, "rms_fermi_velocity_1e5_m_per_s": 6.26, "resistivity_times_mean_free_path_1e-16_ohm_m2": 8.81, "lowest_plasma_frequency_eV": 5.62, "highest_plasma_frequency_eV": 6.31, "resistivity_times_mean_free_path_along_best_axis_1e-16_ohm_m2": 7.95, "resistivity_times_mean_free_path_along_worst_axis_1e-16_ohm_m2": 11.3}, "ground_state": {"method": "r²SCAN", "program": "dft", "energy_above_hull_meV_per_atom": 92, "magnetic_order": "none"}, "notes_on_the_results": {"notes": ["The plasma frequency is 6.31 eV in the ab plane and 5.62 along c, with a root mean square of 6.09. On their own k-mesh, these sums have 0.55 states per eV and atom at the Fermi level.", "The resistivity times λ is 7.95 × 10⁻¹⁶ Ω m² in the ab plane and 11.3 along c, with a harmonic mean of 8.81."]}, "run_times": {"this_property": ["r²SCAN single point with band energies, 6 runs (4 atoms, 726 k-points): from 11 s (bands at 126 k-points) to 17 s (bands at 765 k-points) on 4 vCPUs (AMD EPYC), summing to 81 s.", "r²SCAN single point with band energies (4 atoms, 726 k-points, bands at 1,956 k-points): 12 s on 16 vCPUs (AMD EPYC).", "BoltzTraP2, band interpolation and Boltzmann transport, 4 runs (4 atoms, 5 bands): from 14 s (315 irreducible k-points) to 32 s (1,956 irreducible k-points) on 4 vCPUs (AMD EPYC), summing to 85 s.", "Together these used 14 vCPU-minutes."]}}